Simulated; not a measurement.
{"formula": "SrRh4Sb12", "space_group": "Im-3", "property": "plasma frequency and Fermi velocity", "method": {"name": "r²SCAN", "program": "The DFT code and BoltzTraP2 26.3.1", "known_error": "In our tests on 28 metals, its plasma frequencies missed the measured ones by 13% in the median and were mostly too high, most of all in the magnets Fe and FeSn, at 1.7 and 2.6 times the measured."}, "notes": ["BoltzTraP2 interpolated the bands from 213 irreducible k-points. The sums over the Fermi surface are at 300 K, without spin–orbit coupling. The plasma frequency is Drude's, unscreened. All electrons are taken to have one mean free path λ, which isn't calculated. Correlations that make electrons heavier are left out."], "values": {"plasma_frequency_eV": 1.86, "rms_fermi_velocity_1e5_m_per_s": 2.49, "resistivity_times_mean_free_path_1e-16_ohm_m2": 39.4}, "structure": {"cell": {"a": 9.401}, "sites": [["Sr", "2a", 0, 0, 0], ["Rh", "8c", 0.25, 0.25, 0.25], ["Sb", "24g", 0, 0.1562, 0.3411]], "relaxed_in": "r²SCAN", "starting_structure": "a calculated one from the Alexandria database"}, "ground_state": {"method": "r²SCAN", "program": "dft", "energy_above_hull_meV_per_atom": 38, "magnetic_order": "none"}, "notes_on_the_results": {"notes": ["On their own k-mesh, these sums have 0.52 states per eV and atom at the Fermi level."]}, "run_times": {"this_property": ["r²SCAN single point with band energies, 7 runs (17 atoms, 5×5×5 k-mesh): from 10 s (bands at 18 k-points) to 49 s (bands at 320 k-points) on 16 vCPUs (AMD EPYC), summing to 3.2 min.", "BoltzTraP2, band interpolation and Boltzmann transport, 4 runs (17 atoms, 7 bands): from 2 s (18 irreducible k-points) to 3 s (213 irreducible k-points) on 4 vCPUs (AMD EPYC), summing to 9 s.", "Together these used 51 vCPU-minutes."]}}